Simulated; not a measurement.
{"series": "Responses to fields and strains: GaN with 6 X on cation sites and 6 Zr on cation sites, in a cell of 48 formula units, stress-free", "what_changes": "the element X", "about": "These values are gathered from the members' own records, and the series may have further members that aren't given here. A pair of members is compared in the methods that have both. The methods disagree on it if two put it in opposite orders, each by more than any stated margin, and it's otherwise too close to tell if one is within that margin. Signs are counted likewise. A percentage is null where the mean size is within the margin. Agreement between methods doesn't show that they're right.", "quantities": [{"quantity": "the wurtzite phase's static permittivity along c", "methods_and_checks": ["DFT, for one domain at 0 K, from structures that the learned potential PET-MAD proposed. Each functional has its own relaxations. Against measurements, the static permittivity of stress-free cells in r²SCAN+rVV10 had errors of +0 to +1% (2 values) in GaN."], "members": [{"member": "Mg", "r²SCAN+rVV10": 13.19, "r²SCAN": 13.2, "PBEsol": 14.06, "LDA": 13.76, "HSE06": 12.92}, {"member": "Ca", "r²SCAN+rVV10": 13.28, "r²SCAN": 13.37, "PBEsol": 14.12, "LDA": 13.71, "HSE06": 12.96}, {"member": "Zn", "r²SCAN+rVV10": 14.43, "r²SCAN": 14.5, "PBEsol": 15.54, "LDA": 15.18, "HSE06": 14.32}, {"member": "Sr", "r²SCAN+rVV10": 13.48, "r²SCAN": 13.61, "PBEsol": 14.34, "LDA": 13.88, "HSE06": 13.14}], "agreement": {"margin": 0.05, "all methods": {"on_each_member's_sign": {"agree": 4, "disagree": 0}, "on_each_pair's_order": {"agree": 5, "disagree": 0, "too_close_to_tell": 1}}, "r²SCAN against r²SCAN+rVV10": {"on_each_member's_sign": {"agree": 4, "disagree": 0}, "on_each_pair's_order": {"agree": 6, "disagree": 0}, "mean_difference": 0.075, "mean_absolute_difference_as_percent_of_the_mean_size": 0.6, "mean_absolute_difference_in_changes_between_members_as_percent_of_their_mean_size": 9.7}, "PBEsol against r²SCAN+rVV10": {"on_each_member's_sign": {"agree": 4, "disagree": 0}, "on_each_pair's_order": {"agree": 6, "disagree": 0}, "mean_difference": 0.92, "mean_absolute_difference_as_percent_of_the_mean_size": 6.8, "mean_absolute_difference_in_changes_between_members_as_percent_of_their_mean_size": 20.9}, "LDA against r²SCAN+rVV10": {"on_each_member's_sign": {"agree": 4, "disagree": 0}, "on_each_pair's_order": {"agree": 5, "disagree": 0, "too_close_to_tell": 1}, "mean_difference": 0.538, "mean_absolute_difference_as_percent_of_the_mean_size": 4.0, "mean_absolute_difference_in_changes_between_members_as_percent_of_their_mean_size": 30.4}, "HSE06 against r²SCAN+rVV10": {"on_each_member's_sign": {"agree": 4, "disagree": 0}, "on_each_pair's_order": {"agree": 5, "disagree": 0, "too_close_to_tell": 1}, "mean_difference": -0.26, "mean_absolute_difference_as_percent_of_the_mean_size": 1.9, "mean_absolute_difference_in_changes_between_members_as_percent_of_their_mean_size": 18.9}}}, {"quantity": "the wurtzite phase's e33, in C/m²", "methods_and_checks": ["DFT, for one domain at 0 K, from structures that the learned potential PET-MAD proposed. Each functional has its own relaxations. This quantity wasn't checked against measurements in GaN."], "members": [{"member": "Mg", "r²SCAN+rVV10": 1.71, "r²SCAN": 1.59, "PBEsol": 1.69, "LDA": 1.85, "HSE06": 1.64}, {"member": "Ca", "r²SCAN+rVV10": 1.45, "r²SCAN": 1.35, "PBEsol": 1.42, "LDA": 1.55, "HSE06": 1.37}, {"member": "Zn", "r²SCAN+rVV10": 1.69, "r²SCAN": 1.56, "PBEsol": 1.7, "LDA": 1.89, "HSE06": 1.58}, {"member": "Sr", "r²SCAN+rVV10": 0.97, "r²SCAN": 0.9, "PBEsol": 0.98, "LDA": 1.06, "HSE06": 0.94}], "agreement": {"margin": 0.015, "all methods": {"on_each_member's_sign": {"agree": 4, "disagree": 0}, "on_each_pair's_order": {"agree": 5, "disagree": 1}}, "r²SCAN against r²SCAN+rVV10": {"on_each_member's_sign": {"agree": 4, "disagree": 0}, "on_each_pair's_order": {"agree": 6, "disagree": 0}, "mean_difference": -0.105, "mean_absolute_difference_as_percent_of_the_mean_size": 7.2, "mean_absolute_difference_in_changes_between_members_as_percent_of_their_mean_size": 8.1}, "PBEsol against r²SCAN+rVV10": {"on_each_member's_sign": {"agree": 4, "disagree": 0}, "on_each_pair's_order": {"agree": 5, "disagree": 0, "too_close_to_tell": 1}, "mean_difference": -0.0075, "mean_absolute_difference_as_percent_of_the_mean_size": 1.2, "mean_absolute_difference_in_changes_between_members_as_percent_of_their_mean_size": 6.1}, "LDA against r²SCAN+rVV10": {"on_each_member's_sign": {"agree": 4, "disagree": 0}, "on_each_pair's_order": {"agree": 5, "disagree": 1}, "mean_difference": 0.133, "mean_absolute_difference_as_percent_of_the_mean_size": 9.1, "mean_absolute_difference_in_changes_between_members_as_percent_of_their_mean_size": 15.0}, "HSE06 against r²SCAN+rVV10": {"on_each_member's_sign": {"agree": 4, "disagree": 0}, "on_each_pair's_order": {"agree": 6, "disagree": 0}, "mean_difference": -0.0725, "mean_absolute_difference_as_percent_of_the_mean_size": 5.0, "mean_absolute_difference_in_changes_between_members_as_percent_of_their_mean_size": 10.2}}}, {"quantity": "the wurtzite phase's d33 with its plane clamped, in pm/V", "methods_and_checks": ["DFT, for one domain at 0 K, from structures that the learned potential PET-MAD proposed. Each functional has its own relaxations. This quantity wasn't checked against measurements in GaN."], "members": [{"member": "Mg", "r²SCAN+rVV10": 6.42, "r²SCAN": 5.97, "PBEsol": 6.74, "LDA": 7.08, "HSE06": 6.16}, {"member": "Ca", "r²SCAN+rVV10": 5.96, "r²SCAN": 5.57, "PBEsol": 6.16, "LDA": 6.38, "HSE06": 5.59}, {"member": "Zn", "r²SCAN+rVV10": 5.96, "r²SCAN": 5.51, "PBEsol": 6.4, "LDA": 6.74, "HSE06": 5.61}, {"member": "Sr", "r²SCAN+rVV10": 3.85, "r²SCAN": 3.6, "PBEsol": 4.09, "LDA": 4.15, "HSE06": 3.73}], "agreement": {"margin": 0.05, "all methods": {"on_each_member's_sign": {"agree": 4, "disagree": 0}, "on_each_pair's_order": {"agree": 5, "disagree": 1}}, "r²SCAN against r²SCAN+rVV10": {"on_each_member's_sign": {"agree": 4, "disagree": 0}, "on_each_pair's_order": {"agree": 5, "disagree": 0, "too_close_to_tell": 1}, "mean_difference": -0.385, "mean_absolute_difference_as_percent_of_the_mean_size": 6.9, "mean_absolute_difference_in_changes_between_members_as_percent_of_their_mean_size": 8.6}, "PBEsol against r²SCAN+rVV10": {"on_each_member's_sign": {"agree": 4, "disagree": 0}, "on_each_pair's_order": {"agree": 5, "disagree": 0, "too_close_to_tell": 1}, "mean_difference": 0.3, "mean_absolute_difference_as_percent_of_the_mean_size": 5.4, "mean_absolute_difference_in_changes_between_members_as_percent_of_their_mean_size": 10.4}, "LDA against r²SCAN+rVV10": {"on_each_member's_sign": {"agree": 4, "disagree": 0}, "on_each_pair's_order": {"agree": 5, "disagree": 0, "too_close_to_tell": 1}, "mean_difference": 0.54, "mean_absolute_difference_as_percent_of_the_mean_size": 9.7, "mean_absolute_difference_in_changes_between_members_as_percent_of_their_mean_size": 21.8}, "HSE06 against r²SCAN+rVV10": {"on_each_member's_sign": {"agree": 4, "disagree": 0}, "on_each_pair's_order": {"agree": 5, "disagree": 0, "too_close_to_tell": 1}, "mean_difference": -0.275, "mean_absolute_difference_as_percent_of_the_mean_size": 5.0, "mean_absolute_difference_in_changes_between_members_as_percent_of_their_mean_size": 10.9}}}, {"quantity": "the wurtzite phase's thickness coupling kt², in %", "methods_and_checks": ["DFT, for one domain at 0 K, from structures that the learned potential PET-MAD proposed. Each functional has its own relaxations. This quantity wasn't checked against measurements in GaN."], "members": [{"member": "Mg", "r²SCAN+rVV10": 8.6, "r²SCAN": 7.5, "PBEsol": 8.4, "LDA": 9.7, "HSE06": 8.1}, {"member": "Ca", "r²SCAN+rVV10": 6.9, "r²SCAN": 6.0, "PBEsol": 6.6, "LDA": 7.5, "HSE06": 6.3}, {"member": "Zn", "r²SCAN+rVV10": 7.3, "r²SCAN": 6.3, "PBEsol": 7.3, "LDA": 8.6, "HSE06": 6.5}, {"member": "Sr", "r²SCAN+rVV10": 3.0, "r²SCAN": 2.6, "PBEsol": 3.1, "LDA": 3.4, "HSE06": 2.9}], "agreement": {"margin": 0.15, "all methods": {"on_each_member's_sign": {"agree": 4, "disagree": 0}, "on_each_pair's_order": {"agree": 6, "disagree": 0}}, "r²SCAN against r²SCAN+rVV10": {"on_each_member's_sign": {"agree": 4, "disagree": 0}, "on_each_pair's_order": {"agree": 6, "disagree": 0}, "mean_difference": -0.85, "mean_absolute_difference_as_percent_of_the_mean_size": 13.2, "mean_absolute_difference_in_changes_between_members_as_percent_of_their_mean_size": 12.8}, "PBEsol against r²SCAN+rVV10": {"on_each_member's_sign": {"agree": 4, "disagree": 0}, "on_each_pair's_order": {"agree": 6, "disagree": 0}, "mean_difference": -0.1, "mean_absolute_difference_as_percent_of_the_mean_size": 2.3, "mean_absolute_difference_in_changes_between_members_as_percent_of_their_mean_size": 8.1}, "LDA against r²SCAN+rVV10": {"on_each_member's_sign": {"agree": 4, "disagree": 0}, "on_each_pair's_order": {"agree": 6, "disagree": 0}, "mean_difference": 0.85, "mean_absolute_difference_as_percent_of_the_mean_size": 13.2, "mean_absolute_difference_in_changes_between_members_as_percent_of_their_mean_size": 18.6}, "HSE06 against r²SCAN+rVV10": {"on_each_member's_sign": {"agree": 4, "disagree": 0}, "on_each_pair's_order": {"agree": 6, "disagree": 0}, "mean_difference": -0.5, "mean_absolute_difference_as_percent_of_the_mean_size": 7.8, "mean_absolute_difference_in_changes_between_members_as_percent_of_their_mean_size": 12.8}}}, {"quantity": "the wurtzite phase's C33, in GPa", "methods_and_checks": ["DFT, for one domain at 0 K, from structures that the learned potential PET-MAD proposed. Each functional has its own relaxations. Against measurements, the stiffness of stress-free cells in r²SCAN+rVV10 had errors of −2 to +5% (5 values) in GaN."], "members": [{"member": "Mg", "r²SCAN+rVV10": 266.0, "r²SCAN": 266.0, "PBEsol": 250.0, "LDA": 262.0, "HSE06": 266.0}, {"member": "Ca", "r²SCAN+rVV10": 244.0, "r²SCAN": 243.0, "PBEsol": 231.0, "LDA": 243.0, "HSE06": 245.0}, {"member": "Zn", "r²SCAN+rVV10": 283.0, "r²SCAN": 282.0, "PBEsol": 266.0, "LDA": 280.0, "HSE06": 282.0}, {"member": "Sr", "r²SCAN+rVV10": 253.0, "r²SCAN": 250.0, "PBEsol": 239.0, "LDA": 255.0, "HSE06": 253.0}], "agreement": {"margin": 1.5, "all methods": {"on_each_member's_sign": {"agree": 4, "disagree": 0}, "on_each_pair's_order": {"agree": 6, "disagree": 0}}, "r²SCAN against r²SCAN+rVV10": {"on_each_member's_sign": {"agree": 4, "disagree": 0}, "on_each_pair's_order": {"agree": 6, "disagree": 0}, "mean_difference": -1.25, "mean_absolute_difference_as_percent_of_the_mean_size": 0.5, "mean_absolute_difference_in_changes_between_members_as_percent_of_their_mean_size": 6.9}, "PBEsol against r²SCAN+rVV10": {"on_each_member's_sign": {"agree": 4, "disagree": 0}, "on_each_pair's_order": {"agree": 6, "disagree": 0}, "mean_difference": -15.0, "mean_absolute_difference_as_percent_of_the_mean_size": 5.7, "mean_absolute_difference_in_changes_between_members_as_percent_of_their_mean_size": 10.8}, "LDA against r²SCAN+rVV10": {"on_each_member's_sign": {"agree": 4, "disagree": 0}, "on_each_pair's_order": {"agree": 6, "disagree": 0}, "mean_difference": -1.5, "mean_absolute_difference_as_percent_of_the_mean_size": 1.0, "mean_absolute_difference_in_changes_between_members_as_percent_of_their_mean_size": 15.4}, "HSE06 against r²SCAN+rVV10": {"on_each_member's_sign": {"agree": 4, "disagree": 0}, "on_each_pair's_order": {"agree": 6, "disagree": 0}, "mean_difference": 0.0, "mean_absolute_difference_as_percent_of_the_mean_size": 0.2, "mean_absolute_difference_in_changes_between_members_as_percent_of_their_mean_size": 4.6}}}]}